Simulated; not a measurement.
{"formula": "SrGa3(BO3)4", "space_group": "R32", "property": "surface energy and work function", "of": {"face": "(0 1 -1 2)", "termination": "half a plane of O, with GaB at 0.50 Å, half a plane of O at 0.69 Å and O at 0.80 Å beneath it as cut"}, "method": {"name": "r²SCAN on a slab", "program": "dft", "known_error": "In our r²SCAN tests on four faces of Fe and Ni, work functions were 0.25 to 1.0 eV too low, and Fe's mean surface energy matched measurement; other magnets' are untested."}, "notes": ["The slab was started in the crystal's magnetic order, and no other was tried at the face.", "The surface stress is rough: in our test on one face of a metal, it went from 0.8 to 1.9 N/m with the mesh and the thickness.", "The cut isn't flat, but goes round some atoms.", "The cut breaks 10.4 Ga–O (1.91 to 2.02 Å) and 3.5 Sr–O (2.47 Å) bonds per nm², for the two new faces together.", "The slab is bare and stoichiometric. A learned potential (PET-OMat) chose its cut and starting positions, from which r²SCAN relaxed it. A reconstruction may have been missed, and no other thickness was tried.", "The remaining notes are on the crystal's structure and ground state.", "Without a U, r²SCAN can turn an insulating oxide or halide with moments into a metal.", "r²SCAN can give a metal moments that are too large, or that the real one lacks, and can choose the wrong order."], "caution": "Some of these results are doubtful; see the notes after them.", "values": {"surface_energy_J_per_m2": 0.81, "work_function_eV": 6.59, "tensile_surface_stress_averaged_over_directions_N_per_m": 1.8, "outer_atoms_move_out_from_slab_middle_A": {"O": -0.18}}, "structure": {"cell": {"a": 9.497, "c": 7.665}, "sites": [["Sr", "3a", 0, 0, 0], ["Ga", "9d", 0.5547, 0, 0], ["B", "3b", 0, 0, 0.5], ["B", "9e", 0.442, 0, 0.5], ["O", "9e", 0.5889, 0, 0.5], ["O", "9e", 0.855, 0, 0.5], ["O", "18f", 0.0302, 0.2204, 0.1944]], "relaxed_in": "r²SCAN", "starting_structure": "a calculated one from the Alexandria database", "slab": {"atoms": 60, "thickness_A": 10.4, "surface_cell": {"a": 6.05, "b": 9.5, "gamma": 90.0}}}, "ground_state": {"method": "r²SCAN", "program": "dft", "energy_above_hull_meV_per_atom": 84, "magnetic_order": "ferromagnetic", "kind_of_order_is_decided_in_this_method": false}, "notes_on_the_results": {"notes": ["Those differ slightly, which adds to the error of any difference between the runs, and can by itself fail a check.", "Another cut of this face gives 0.84 J/m².", "The remaining notes are on the crystal's structure and ground state.", "The magnetic order is undecided, since a rougher run with opposed spins, which are slight within the atomic spheres, ended near or below parallel spins and wasn't followed up.", "The ground state's Fermi level lies about 0.2 eV below a gap of about 5.2 eV, with 1 hole between them for every 20 atoms. A functional without exact exchange, or a high symmetry, can spread out a carrier that the real crystal traps."]}, "run_times": {"this_property": ["The learned potential PET-OMat, first guess at the structure, which DFT may not use (20 atoms): 12 s on 4 vCPUs (Intel Xeon).", "The learned potential PET-OMat, screening and relaxations of candidate slabs, 4 runs: from 1.7 min (at most 96 atoms, 1 face) to 20 min (at most 200 atoms, 7 faces) on 16 vCPUs, summing to 31 min.", "r²SCAN relaxation in a fixed cell (80 atoms, 20 k-points, spin-polarised, cell with vacuum, 23 steps): 72 min on 16 vCPUs (AMD EPYC).", "r²SCAN single point, 9 runs (spin-polarised): from 90 s (20 atoms, 1,008 k-points) to 9.3 min (80 atoms, 48 k-points, cell with vacuum) on 16 vCPUs, summing to 31 min.", "r²SCAN single point with band energies (80 atoms, 48 k-points, bands at 17 k-points, spin-polarised, cell with vacuum): 7.2 min on 16 vCPUs (Intel Xeon).", "r²SCAN relaxation in a fixed cell, 4 runs (spin-polarised, cell with vacuum): from 2.4 min (60 atoms, 24 k-points, 8 steps) to 4.5 min (40 atoms, 36 k-points, 6 steps) on 16 vCPUs, summing to 14 min.", "Together these used 41 vCPU-hours.", "These runs were for 5 cuts of its faces together."]}}